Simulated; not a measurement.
{"formula": "CaPdP2O7", "space_group": "Imma", "property": "relaxed structure and formation energy", "method": {"name": "r²SCAN", "program": "dft", "known_error": "On oxides and halides in our tests, it missed measured formation enthalpies by 0.07 eV per atom and volumes by 1% on average. Its competing phases and elements may have used any of our builds. Put on one zero, their energies agreed within 0.13 meV per atom in nine of ten, but about one magnetic run in fifty ended in another state."}, "notes": ["The hull is built from a list of measured and predicted phases of these elements, in the same method. Most of those were relaxed by a learned potential and then loosely by DFT, which in a few left the potential's cell as it was.", "In our tests the cohesive energies of 22 transition metals missed by 0.4 eV per atom on average, and a compound carries its elements' errors in proportion.", "A label such as O1 counts that element's sites, in the structure's order."], "caution": "Some of these results are doubtful; see the notes after them.", "values": {"formation_energy_eV_per_atom": -2.347, "energy_above_hull_meV_per_atom": 0, "cohesive_energy_eV_per_atom": 5.33, "band_gap_eV": 0.76, "gap_is_direct": false, "least_direct_gap_eV": 0.78, "density_g_per_cm3": 3.85, "volume_Å3_per_atom": 12.56, "magnetic_order": "none", "dimensions_of_bonding": 3, "is_polar": false, "nearest_neighbours_Å": {"P–O": 1.48, "Pd–O": 2.03, "Ca–O": 2.28}, "neighbours": {"Ca": "6 O (2 at 2.28 and 4 at 2.46 Å) [CaO₆ octahedron, angles 84 to 96°]", "Pd": "4 O at 2.03 Å and 2 Pd at 2.94 Å [PdO₄ square]", "P": "4 O (1 at 1.48, 2 at 1.55 and 1 at 1.61 Å)", "O1": "2 P at 1.61 Å (125° apart)", "O2": "1 P at 1.48 Å and 1 Ca at 2.28 Å", "O3": "1 P at 1.55 Å, 1 Pd at 2.03 Å (P–O–Pd 116°) and 1 Ca at 2.46 Å"}, "shortest_distances_of_other_pairs_Å": {"Ca–Pd": 3.99}, "lowest_mixture_of_other_formulas": [{"formula": "CaP2O6", "space_group": "Cc", "share_of_atoms": 0.818, "formation_energy_eV_per_atom": -2.721}, {"formula": "PdO", "space_group": "P4_2/mmc", "share_of_atoms": 0.182, "formation_energy_eV_per_atom": -0.586, "structure_is_from": "the Materials Project"}], "energy_above_that_mixture_meV_per_atom": -13}, "structure": {"cell": {"a": 5.873, "b": 12.964, "c": 7.26}, "sites": [["Ca", "4a", 0, 0, 0], ["Pd", "4c", 0.25, 0.25, 0.25], ["P", "8h", 0, 0.1398, 0.5616], ["O", "4e", 0, 0.25, 0.6632], ["O", "8h", 0, 0.0574, 0.703], ["O", "16j", 0.2192, 0.1374, 0.4434]], "relaxed_in": "r²SCAN", "before_relaxation": {"source": "a calculated one from the Materials Project", "space_group": "Pnma", "cell": {"a": 13.127, "b": 5.967, "c": 7.297}, "sites": [["Ca", "4c", 0.2441, 0.25, 0.2591], ["Pd", "4a", 0, 0, 0], ["P", "4c", 0.1247, 0.25, 0.7082], ["P", "4c", 0.4053, 0.25, 0.8281], ["O", "4c", 0.0204, 0.25, 0.591], ["O", "4c", 0.2107, 0.25, 0.5734], ["O", "4c", 0.3321, 0.25, 0.9841], ["O", "8d", 0.1024, 0.5297, 0.2127], ["O", "8d", 0.1242, 0.0342, 0.8291]]}}, "notes_on_the_results": {"notes": ["DFT reaches this structure both by itself and after a learned potential has taken the relaxation's first steps. No distortion of lower symmetry was looked for, except any that an order of spins or orbitals brings, so the crystal may be unstable against one.", "The crystal's relaxation began in space group Pnma with 44 atoms in the primitive cell, and ended within 0.03 Å of the higher symmetry of space group Imma.", "Through its 6 O, Ca shares corners with 4 Pd and 6 P. Through its 4 O, Pd shares corners with 4 Ca and 4 P. Through its 4 O, P shares corners with 3 Ca, 2 Pd and 1 P (P–O–P 125°).", "The formation energy is relative to fcc Ca, fcc Pd (ferromagnetic in r²SCAN, unlike the real metal; the moments lower that metal by about 10 meV per Pd atom), black P (measured enthalpies usually start from red P or else from white P, which lies higher) and O₂ molecules.", "No other structure of this formula was found to lie lower.", "No moments survive from a start with parallel spins.", "The band gap is indirect, from the zone-boundary point k = (0, 1, 0) to the zone-boundary point k = (0, 0.5, 0.5). The least direct gap lies at the zone-boundary point k = (0, 0.5, 0.5). Here k is in the reciprocal axes of the conventional cell.", "In our tests on compounds of Rh, Ir, Pd, Pt or Au with oxygen or a halogen, so narrow a gap in r²SCAN was typically 45 to 65% narrower than HSE06's, which may itself be too wide."]}, "run_times": {"relaxation_and_ground_state": ["The learned potential PET-MAD, first guess at the structure, which DFT may not use (44 atoms): 24 s on 4 vCPUs (AMD EPYC).", "r²SCAN single point, 5 runs: from 10 s (22 atoms, 192 k-points) to 24 s (44 atoms, 96 k-points) on 16 vCPUs (AMD EPYC), summing to 85 s.", "r²SCAN single point, 2 runs (22 atoms): 17 s (32 k-points, spin-polarised) and 22 s (135 k-points) on 4 vCPUs (AMD EPYC).", "r²SCAN relaxation, 5 runs: from 8 s (22 atoms, 72 k-points, 2 steps) to 26 s (44 atoms, 36 k-points, 6 steps) on 16 vCPUs (AMD EPYC), summing to 93 s.", "r²SCAN single point with band energies, 2 runs (22 atoms, 96 k-points): 8 s (bands at 21 k-points) and 14 s (bands at 97 k-points) on 16 vCPUs (AMD EPYC).", "Together these used 58 vCPU-minutes."]}}